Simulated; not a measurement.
{"formula": "Ag3Sc3TiS8", "space_group": "R-3m", "property": "relaxed structure and formation energy", "method": {"name": "r²SCAN", "program": "dft", "known_error": "On compounds other than oxides and halides in our tests, it missed measured formation enthalpies by 0.06 eV per atom and volumes by 1.6% on average. Its competing phases and elements may have used any of our builds. Put on one zero, their energies agreed within 0.13 meV per atom in nine of ten, but about one magnetic run in fifty ended in another state."}, "notes": ["A learned potential took the relaxation's first steps, and DFT finished it. No distortion of lower symmetry was looked for, except any that an order of spins or orbitals brings, so the crystal may be unstable against one.", "The hull is built from a list of measured and predicted phases of these elements, in the same method. Most of those were relaxed by a learned potential and then loosely by DFT, which in a few left the potential's cell as it was.", "In our tests the cohesive energies of 22 transition metals missed by 0.4 eV per atom on average, and a compound carries its elements' errors in proportion.", "A label such as S1 counts that element's sites, in the structure's order.", "Our list of phases has no other structure of this formula, so none was compared.", "r²SCAN puts Cu's and Ag's filled d levels too high, so such a compound's gap is typically 0.6 to 1.1 eV too narrow, and can close."], "structure": {"cell": {"a": 7.387, "c": 19.266}, "sites": [["Ag", "9d", 0.5, 0, 0.5], ["Sc", "9e", 0.5, 0, 0], ["Ti", "3a", 0, 0, 0], ["S", "6c", 0, 0, 0.258], ["S", "18h", 0.1595, 0.8405, 0.0722]], "relaxed_in": "r²SCAN", "before_relaxation": {"source": "a calculated one from the Alexandria database", "space_group": "R-3m", "cell": {"a": 7.397, "c": 19.422}, "sites": [["Ag", "9d", 0.5, 0, 0.5], ["Sc", "9e", 0.5, 0, 0], ["Ti", "3a", 0, 0, 0], ["S", "6c", 0, 0, 0.258], ["S", "18h", 0.1595, 0.8405, 0.0719]]}}, "values": {"formation_energy_eV_per_atom": -1.404, "energy_above_hull_meV_per_atom": 42, "cohesive_energy_eV_per_atom": 4.67, "band_gap_eV": 0.92, "gap_is_direct": false, "least_direct_gap_eV": 0.94, "density_g_per_cm3": 4.17, "volume_Å3_per_atom": 20.23, "magnetic_order": "none", "dimensions_of_bonding": 3, "is_polar": false, "nearest_neighbours_Å": {"Ti–S": 2.47, "Sc–S": 2.58, "Ag–S": 2.77}, "neighbours": {"Ag": "6 S at 2.77 Å [AgS₆ octahedron, angles 79 to 101°]", "Sc": "6 S (2 at 2.58 and 4 at 2.59 Å) [ScS₆ octahedron, angles 84 to 96°]", "Ti": "6 S at 2.47 Å [TiS₆ octahedron]", "S1": "3 Sc at 2.58 Å and 3 Ag at 2.77 Å", "S2": "1 Ti at 2.47 Å, 2 Sc at 2.59 Å and 2 Ag at 2.77 Å"}, "shortest_distances_of_other_pairs_Å": {"Ag–Ag": 3.69, "Sc–Sc": 3.69, "Sc–Ti": 3.69, "Ag–Sc": 3.85, "Ag–Ti": 3.85}, "lowest_mixture_of_other_formulas": [{"formula": "AgScS2", "space_group": "R3m", "share_of_atoms": 0.533, "formation_energy_eV_per_atom": -1.428, "structure_is_from": "the Materials Project"}, {"formula": "AgScTiS4", "space_group": "Imma", "share_of_atoms": 0.467, "formation_energy_eV_per_atom": -1.467, "structure_is_from": "Alexandria"}], "energy_above_that_mixture_meV_per_atom": 42}, "notes_on_the_results": {"notes": ["Through its 6 S, Ag shares edges with 4 Ag, 4 Sc and 2 Ti, and corners with 6 Sc. Through its 6 S, Sc shares edges with 4 Ag, 4 Sc and 2 Ti, and corners with 6 Ag. Through its 6 S, Ti shares edges with 6 Ag and 6 Sc.", "The formation energy is relative to fcc Ag, hcp Sc (ferromagnetic in r²SCAN, unlike the real metal; the moments lower that metal by about 40 meV per Sc atom), ω-Ti (lower in r²SCAN than its usual form) and orthorhombic S₈.", "No moments survive from a start with parallel spins.", "The band gap is indirect, from the zone-boundary point k = (0, 0, 1.5) to Γ. The least direct gap lies at the zone-boundary point k = (0, 0, 1.5). Here k is in the reciprocal axes of the conventional cell."]}, "run_times": {"relaxation_and_ground_state": ["The learned potential PET-MAD, first guess at the structure, which DFT may not use (15 atoms): 12 s on 4 vCPUs (Intel Xeon).", "r²SCAN single point, 2 runs (15 atoms): 8 s (3×3×3 k-mesh, spin-polarised) and 12 s (5×5×5 k-mesh) on 4 vCPUs (AMD EPYC).", "r²SCAN relaxation (15 atoms, 3×3×3 k-mesh, 4 steps): 11 s on 4 vCPUs (AMD EPYC).", "r²SCAN single point with band energies (15 atoms, 108 k-points, bands at 61 k-points): 10 s on 16 vCPUs (AMD EPYC).", "r²SCAN single point with band energies (15 atoms, 108 k-points, bands at 26 k-points): 16 s on 4 vCPUs (AMD EPYC).", "Together these used 6.6 vCPU-minutes."]}}